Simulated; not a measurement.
{"formula": "AgTaO2(SeO3)", "space_group": "Pbcm", "property": "refractive index and optical absorption", "method": {"name": "r²SCAN by independent particles, moved to HSE06's gap, without excitons, local fields, phonons or spin–orbit coupling", "program": "dft", "known_error": "In our tests on 54 crystals with direct gaps over 1.2 eV, it missed the refractive index measured below the gap by 3% on average, while Abbe numbers were about a quarter too high, and absorption near the edge was often only half the measured."}, "notes": ["The onsets share the error of HSE06's gap. In our tests on 25 oxides of early transition metals to which it gave 2 to 4 eV, HSE06 missed the measured gap, mostly an edge of absorption, by 0.4 eV on average, and was usually too wide.", "The remaining notes are on the crystal's structure and ground state.", "r²SCAN puts Cu's and Ag's filled d levels too high, so such a compound's gap is typically 0.8 to 1.5 eV too narrow, and can close."], "caution": "Some of these results are doubtful; see the notes after them.", "structure": {"cell": {"a": 3.862, "b": 21.504, "c": 5.514}, "sites": [["Ag", "4d", 0.0365, 0.0247, 0.25], ["Ta", "4d", 0.0854, 0.1891, 0.25], ["Se", "4d", 0.3907, 0.3883, 0.25], ["O", "4c", 0.1088, 0.25, 0], ["O", "4d", 0.4546, 0.4651, 0.25], ["O", "4d", 0.3981, 0.6776, 0.25], ["O", "8e", 0.0983, 0.1165, 0.5103]], "relaxed_in": "r²SCAN", "starting_structure": "a guess, made by putting other elements into another crystal's structure, and relaxing or resizing it with learned potentials"}, "values": {"refractive_index_at_long_wavelengths": 2.03, "electronic_permittivity": 4.12, "refractive_index_at_589_nm": 2.08, "refractive_index_at_589_nm_by_polarisation": {"along a": 2.09, "along b": 2.05, "along c": 2.1}, "birefringence_at_long_wavelengths": 0.049, "birefringence_at_589_nm": 0.056, "abbe_number": 28, "onset_of_direct_absorption_at_1_per_μm_eV": 4.03, "onset_above_band_gap_eV": 0.4, "onset_of_direct_absorption_at_10_per_μm_eV": 5.15, "direct_absorption_at_589_nm_per_μm": 0, "efficiency_of_an_ideal_solar_cell_0.5_μm_thick_by_direct_absorption_percent": 0.2}, "ground_state": {"method": "r²SCAN", "program": "dft", "energy_above_hull_meV_per_atom": 0, "magnetic_order": "none"}, "notes_on_the_results": {"notes": ["Every transition is moved up by 1.13 eV, which makes the least direct gap 3.64 eV, as in HSE06. That is also its band gap, to within 0.02 eV.", "The transition across r²SCAN's least direct gap, at Γ, is weak: its Kane energy 2|p|²/m is 0.05 eV, as a mean over polarisations (0.11 along a, 0.05 along b and 0.00 along c). That is summed over the 2 transitions within about 0.03 eV of the lowest. The first transition at that point whose mean Kane energy is 1 eV or more lies 1.49 eV higher.", "Direct absorption that is under 1 per μm, but can still matter in a thick piece, begins at the least direct gap of 3.64 eV.", "Some polarisation reaches 1 per μm at 3.91 eV, and at 4.18 eV all of them do, a spread of 0.27 eV. By axis, it is first reached at 4.05 eV along a, 3.91 eV along b and 4.18 eV along c.", "Up to 11 eV, the mean ε₂, smoothed by 0.1 eV, has a peak of 6.0 at 7.4 eV.", "Spin–orbit coupling, which is left out, narrows the least direct gap by 0.08 eV, and may move the onsets by as much."]}, "run_times": {"this_property": ["HSE06 single point with band energies (32 atoms, 24 k-points, bands at 4 k-points): 51 s on 16 vCPUs (AMD EPYC).", "r²SCAN single point with independent-particle optics (32 atoms, 36 k-points, 18-point k-mesh for the optics, 273 bands, k·p interpolation between the k-points): 2.5 min on 4 vCPUs (AMD EPYC).", "r²SCAN single point with independent-particle optics (32 atoms, 36 k-points, 1 k-point for the optics, 71 empty bands): 56 s on 4 vCPUs (AMD EPYC).", "Together these used 27 vCPU-minutes."]}}